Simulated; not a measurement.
{"formula": "In2Sn2O7", "space_group": "Fd-3m", "property": "dielectric response", "method": {"name": "r²SCAN perturbation theory, at 0 K", "program": "dft", "known_error": "In our tests against measurements, in r²SCAN, electronic permittivities of main-group and closed-shell compounds were typically 4% too high (65 crystals), and static ones from 20 to 40 were 16% off (20, mostly measured at room temperature)."}, "notes": ["In our tests on crystals that have gaps under 1.5 eV and no Pb or Bi, the electronic permittivity was up to 40% off.", "The indices and the reflectance, at normal incidence, hold well below the gap and above the vibrations, and the polarisability is by Clausius and Mossotti's relation.", "Tensors have x along a and y in the plane of a and b, and a Born tensor is that of the atom at its site's listed position, with a row for each direction of the field. An element's sites are numbered in the structure's order.", "The listed frequencies are harmonic, at Γ and transverse, with each degenerate set given once. Stability away from Γ wasn't calculated.", "The values leave out spin–orbit coupling.", "The remaining notes are on the crystal's structure and ground state.", "The gap of an oxide of Zn, Cd, In or tetravalent Sn in r²SCAN is often half the real one."], "caution": "Some of these results are doubtful; see the notes after them.", "values": {"static_permittivity": 26.5, "electronic_permittivity": 4.56, "ionic_permittivity": 21.9, "refractive_index": 2.14, "principal_refractive_indices": [2.136, 2.136, 2.136], "birefringence": 0.0, "reflectance_below_the_gap": 0.131, "electronic_polarisability_Å3_per_formula_unit": 17.4, "static_permittivity_tensor": [[26.5, 0, 0], [0, 26.5, 0], [0, 0, 26.5]], "electronic_permittivity_tensor": [[4.56, 0, 0], [0, 4.56, 0], [0, 0, 4.56]], "born_charges_e": [{"site": "In", "mean": 3.68, "tensor": [[3.68, -0.12, -0.12], [-0.12, 3.68, -0.12], [-0.12, -0.12, 3.68]]}, {"site": "Sn", "mean": 4.04, "tensor": [[4.04, -0.27, -0.27], [-0.27, 4.04, -0.27], [-0.27, -0.27, 4.04]]}, {"site": "O1", "mean": -2.19}, {"site": "O2", "mean": -2.21, "tensor": [[-2.15, 0, 0], [0, -2.24, -0.35], [0, -0.35, -2.24]]}], "infrared_active_frequencies_cm-1": [80, 138, 200, 261, 359, 465, 660], "permittivity_that_each_adds": [12.9, 0.68, 3.8, 0.14, 3.74, 0.16, 0.47], "other_optical_frequencies_cm-1": [49, 104, 157, 164, 164, 238, 253, 277, 304, 338, 362, 428, 446, 481, 497, 600, 753, 783], "highest_polar_longitudinal_frequency_cm-1": 716}, "structure": {"origin_choice": 2, "cell": {"a": 10.235}, "sites": [["In", "16c", 0, 0, 0], ["Sn", "16d", 0.5, 0.5, 0.5], ["O", "8a", 0.125, 0.125, 0.125], ["O", "48f", 0.4087, 0.125, 0.125]], "relaxed_in": "r²SCAN", "starting_structure": "a calculated one from the Alexandria database"}, "ground_state": {"method": "r²SCAN", "program": "dft", "energy_above_hull_meV_per_atom": 100, "magnetic_order": "none"}, "notes_on_the_results": {"notes": ["The least direct gap is only 1.08 eV in r²SCAN, whose gaps are usually too narrow, so the electronic permittivity and the figures that grow with it may be too large. In our tests r²SCAN's ε∞ was 7% above measurement in GaAs, but 29% in Cu₂O, whose band edge has d states.", "Of the 21.9 that the ions add to the mean permittivity, 12.9 comes from the vibration at 80 cm⁻¹ (kinetic energy 53% In, 30% Sn and 17% O), 3.80 from that at 200 cm⁻¹ (67% Sn and 29% O) and 3.74 from that at 359 cm⁻¹ (61% O and 32% Sn). The polar vibrations' mean frequency, weighted by what each adds and taken over inverse squares, is 101 cm⁻¹.", "The lowest optical vibration's kinetic energy is 100% In, and the highest one's 100% O.", "The structure's symmetry forbids piezoelectricity."]}, "run_times": {"this_property": ["r²SCAN DFPT Γ-point phonons, permittivity and Born charges with their ground state (22 atoms, 5×5×5 k-mesh, further k-points of its own for the field's response): 1.9 min on 16 vCPUs (AMD EPYC)."]}}